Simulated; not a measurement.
{"formula": "Cu2WS4", "space_group": "I-42m", "property": "point defect", "of": {"defect": "Cl on S's site"}, "method": {"name": "DD-RSH-CAM supercell at one k-point, with the atoms held where r²SCAN+rVV10 left them after a search in PBEsol, and corrected for its size", "program": "VASP 6.6.1, with our DFT code for the band gap and the permittivities, and pydefect 0.10.1 for the correction", "known_error": "Seventeen donors' levels were 0.19 eV from measured ones on average, but the six deeper than 0.1 eV were 0.4 off and the worst 1.7."}, "notes": ["Charges from +1 to −1 were calculated, in a supercell of 56 atoms whose images lie 10.8 Å apart. There, at one mean-value k-point, away from Γ, VASP relaxed eleven defect structures with PBEsol, and then, with r²SCAN+rVV10, the best at each charge that the defect held. A relaxation stops, often at its first step in the second functional, once it is predicted to gain under 4 meV more in the first or 8 meV in the second, and that gain is counted. One that runs out of steps may have up to 50 meV left. The size correction (after Kumagai and Oba) uses a static permittivity of 5.0 to 7.5 by axis.", "Only the nearest neighbours are listed, so longer bonds may be left out.", "The remaining notes are on the crystal's structure and ground state.", "r²SCAN+rVV10 puts Cu's and Ag's filled d levels too high, so such a compound's gap is typically 0.6 to 1.1 eV too narrow, and can close."], "caution": "Some of these results are doubtful; see the notes after them.", "values": {"host_band_gap_eV": 2.8, "stable_charges": [1, 0], "transition_levels": [{"charges": "+1/0", "above_valence_band_eV": 1.5, "below_conduction_band_eV": 1.3}]}, "structure": {"cell": {"a": 5.393, "c": 10.119}, "sites": [["Cu", "4c", 0, 0.5, 0], ["W", "2a", 0, 0, 0], ["S", "8i", 0.239, 0.239, 0.1274]], "relaxed_in": "r²SCAN+rVV10", "starting_structure": "a measured one from the Crystallography Open Database"}, "ground_state": {"method": "r²SCAN+rVV10", "program": "our DFT code", "energy_above_hull_meV_per_atom": 39, "magnetic_order": "none"}, "repeats": [{"of": "the study of a defect in DD-RSH-CAM", "report": ["Our DFT code repeated one DD-RSH-CAM run for each charge that counts, on the structure that was picked from VASP's runs, with its own PAW files. Counting from the valence-band top, it has (+1/0) at 1.53 eV (1.50 eV). VASP's values are in brackets. The gap, the step from the supercell's k-point to the true valence-band top and the permittivity weren't repeated. Our DFT code's orbitals weren't examined, so VASP's runs decide which states count.", "VASP finds no acceptor level, and the states that our DFT code repeated give none."], "run_times": {"this_calculation": ["Our DFT code, DD-RSH-CAM single point, 4 runs (56 atoms, 1 k-point): from 4.7 min (charged cell) to 12 min (spin-polarised) on 16 vCPUs (AMD EPYC), summing to 29 min.", "pydefect, finite-size charge corrections, 2 runs: 2 s each on 4 vCPUs (AMD EPYC).", "Our DFT code, r²SCAN+rVV10 single point with band energies (7 atoms, 147 k-points, bands at 26 k-points): 9 s on 4 vCPUs (AMD EPYC).", "Together these used 7.7 vCPU-hours."]}}], "notes_on_the_results": {"notes": ["VASP then ran DD-RSH-CAM on three of the defect's structures and on the perfect cell, with the atoms held. Those are the states that were stable in r²SCAN or might become so, and the hybrid hasn't tested any other charge. The valence-band top is the perfect cell's highest level, moved by r²SCAN's step from its k-point to the true top, and the gap of 2.8 eV is DD-RSH-CAM's by our DFT code. These values leave out spin–orbit coupling, which narrows the ground state's gap by 0.02 eV. DD-RSH-CAM's share of exact exchange falls from 100% at short range to 16% at long range, which is the inverse of the crystal's electronic permittivity, and is half way between at 0.4 Å. Where a band edge is made of d levels whose shell isn't full, DD-RSH-CAM's gap can be far too wide: by 1 to 3 eV in the monoxides from MnO to NiO (Liu et al., 2020, J. Phys.: Condens. Matter 32, 015502). In our tests it is 0.7 eV too wide in TiO₂, whose shell is empty, and in LiCoO₂, whose cobalt has no moment, it is 6.5 eV where HSE06 gives 4.2. In our tests DD-RSH-CAM gives Cu₂O its measured gap, but makes those of CuCl, CuBr and CuI 0.5 to 0.8 eV too wide.", "As the Fermi level rises through the gap, the defect's charge goes from +1 to 0. (+1/0) lies 1.50 eV above the valence-band top and 1.30 eV below the conduction-band bottom. No negative state was found to be stable in the gap (though the crossing (0/−1) lies only 0.04 eV inside the conduction band).", "Counting from the valence-band top, the study from r²SCAN+rVV10's energies, in HSE06's gap of 2.3 eV, has (+1/0) at 1.34 eV; (0/−1) at 2.30 eV. That puts (+1/0) 0.99 eV and (0/−1) 0.02 eV below HSE06's conduction-band bottom.", "At a charge of +1, it has 1 W at 2.28 Å and 2 Cu at 2.52 Å, where S had 1 W at 2.23 Å and 2 Cu at 2.30 Å. At a charge of 0, with one unpaired electron and 78% of the atoms' spin on one W, it has 1 W at 2.34 Å and 1 Cu at 2.39 Å, where S had 1 W at 2.23 Å and 2 Cu at 2.30 Å (of which 1 Cu is now 2.95 Å away), and lies 0.3 Å off the site.", "At a charge of +1, DD-RSH-CAM leaves a force of 0.7 eV/Å, net of any in the perfect cell, on an atom, so that state might gain up to some tenths of an eV by relaxing."]}, "run_times": {"this_property": ["Our DFT code, r²SCAN DFPT permittivity and Born charges with their ground state (7 atoms, 5×5×5 k-mesh, further k-points of its own for the field's response): 41 s on 4 vCPUs (Intel Xeon).", "Our DFT code, RPA@r²SCAN dielectric matrix at one q-point with its ground state (7 atoms, 4 k-points, 1,321 empty bands, 150 eV screening cutoff): 21 s on 16 vCPUs (AMD EPYC).", "Our DFT code, DD-RSH-CAM single point (7 atoms, 75 k-points): 30 s on 16 vCPUs (AMD EPYC).", "Our DFT code, DD-RSH-CAM's screened stand-in single point with band energies (7 atoms, 75 k-points, bands at 5 k-points): 61 s on 16 vCPUs (AMD EPYC).", "Our DFT code, r²SCAN single point, 2 runs (7 atoms): 7 s (75 k-points) and 10 s (245 k-points) on 4 vCPUs (AMD EPYC).", "Our DFT code, r²SCAN single point with band energies, 3 runs (7 atoms, 75 k-points): from 9 s (bands at 12 k-points) to 14 s (bands at 63 k-points) on 4 vCPUs (AMD EPYC), summing to 34 s.", "Our DFT code, HSE06 single point with band energies (7 atoms, 75 k-points, bands at 5 k-points): 45 s on 16 vCPUs (AMD EPYC).", "Our DFT code, r²SCAN single point with band energies (7 atoms, 147 k-points, bands at 4 k-points): 9 s on 4 vCPUs (AMD EPYC).", "Our DFT code, r²SCAN DFPT Γ-point phonons, permittivity and Born charges with their ground state (7 atoms, 5×5×5 k-mesh, further k-points of its own for the field's response): 22 s on 16 vCPUs (AMD EPYC).", "pydefect, finite-size charge corrections, 12 runs: 2 to 3 s each on 4 vCPUs (AMD EPYC), summing to 25 s.", "Its runs, timed or not, include those on the perfect crystal, and the semilocal search for the defect's structures."]}}